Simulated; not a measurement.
{"formula": "SrFe(PO4)F2", "space_group": "P2_1/c", "property": "electronic permittivity and Born charges", "method": {"name": "HSE06 perturbation theory, with the ions held, on the structure from r²SCAN+U (U = 2.5 eV on Fe), in its magnetic order and averaged over that order's domains", "program": "dft", "known_error": "In our tests of HSE06 on 15 magnetic insulators, beside four in which it gave no value or didn't finish, the electronic permittivity was typically 6% from the measured one, and no crystal's mean error was much over 10%, except in two compounds of Eu, whose values were 20 and 51% too high."}, "notes": ["The indices and the reflectance, at normal incidence, hold well below the gap and above the vibrations, and the polarisability is by Clausius and Mossotti's relation. A single permittivity is a mean over directions, and the single index and the reflectance follow from the mean electronic permittivity. The principal indices are listed lowest first, and the birefringence is their spread.", "Tensors have x along a and y in the plane of a and b, and a Born tensor is that of the atom at its site's listed position, with a row for each direction of the field. An element's sites are numbered in the structure's order.", "The structure's stability wasn't tested in HSE06.", "The remaining notes are on the crystal's structure and ground state.", "In our tests on oxides, the gap in r²SCAN with a U missed measured ones by 0.5 eV on average, and was about as often too wide as too narrow.", "r²SCAN+U can choose the wrong magnetic order, or give one to a crystal that really has none."], "values": {"electronic_permittivity": 2.97, "refractive_index": 1.72, "principal_refractive_indices": [1.684, 1.691, 1.795], "birefringence": 0.112, "reflectance_below_the_gap": 0.071, "electronic_polarisability_Å3_per_formula_unit": 10.4, "electronic_permittivity_tensor": [[3.13, 0, -0.16], [0, 2.86, 0], [-0.16, 0, 2.92]], "born_charges_e": [{"site": "Sr", "mean": 2.63, "tensor": [[2.5, 0.05, -0.05], [0.05, 2.88, 0.17], [-0.06, 0, 2.5]]}, {"site": "Fe1", "mean": 3.79, "tensor": [[4.44, -0.36, -0.19], [-0.13, 3.39, 0.17], [-0.34, 0.61, 3.55]]}, {"site": "Fe2", "mean": 3.54, "tensor": [[3.54, -0.11, -0.27], [0.13, 3.11, -0.26], [-0.47, -0.03, 3.98]]}, {"site": "P", "mean": 3.76, "tensor": [[4.34, -0.52, -0.51], [0.1, 3.15, -0.36], [-0.14, 0.44, 3.79]]}, {"site": "O1", "mean": -2.02, "tensor": [[-2.93, -0.64, 0.97], [-0.57, -1.53, 0.38], [0.83, 0.35, -1.61]]}, {"site": "O2", "mean": -1.69, "tensor": [[-1.54, 0.19, -0.09], [0.08, -1.86, 0.53], [-0.1, 0.33, -1.66]]}, {"site": "O3", "mean": -1.96, "tensor": [[-2.48, -0.39, -0.6], [-0.2, -1.62, -0.09], [-0.64, -0.13, -1.77]]}, {"site": "O4", "mean": -1.82, "tensor": [[-1.76, 0.38, 0.7], [0.23, -1.69, -0.51], [0.65, -0.75, -2.01]]}, {"site": "F1", "mean": -1.31, "tensor": [[-1.04, 0.24, -0.27], [0.27, -0.96, -0.04], [-0.21, -0.04, -1.94]]}, {"site": "F2", "mean": -1.25, "tensor": [[-1.07, 0.35, 0.08], [0.36, -1.63, 0.14], [0.06, 0.26, -1.07]]}]}, "structure": {"cell": {"a": 5.212, "b": 12.235, "c": 7.761, "beta": 117.8}, "sites": [["Sr", "4e", 0.1458, 0.2056, 0.6877], ["Fe", "2a", 0, 0, 0], ["Fe", "2d", 0.5, 0, 0.5], ["P", "4e", 0.3691, 0.6153, 0.3044], ["O", "4e", 0.2213, 0.6026, 0.4345], ["O", "4e", 0.2638, 0.7195, 0.1869], ["O", "4e", 0.2964, 0.1224, 0.0566], ["O", "4e", 0.3146, 0.5144, 0.1715], ["F", "4e", 0.1621, 0.5585, 0.7714], ["F", "4e", 0.3304, 0.1454, 0.4473]], "relaxed_in": "r²SCAN+U (U = 2.5 eV on Fe)", "starting_structure": "a measured one from the Crystallography Open Database"}, "ground_state": {"method": "r²SCAN+U", "program": "dft", "energy_above_hull_meV_per_atom": 0, "magnetic_order": "antiferromagnetic"}, "run_times": {"this_property": ["HSE06 single point (72 atoms, 6 k-points, spin-polarised): 2.8 min on 16 vCPUs (AMD EPYC).", "HSE06 DFPT permittivity and Born charges with their ground state (72 atoms, 6 k-points, spin-polarised): 62 min on 32 vCPUs (AMD EPYC).", "Together these used 34 vCPU-hours."]}}